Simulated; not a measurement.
{"formula": "V2CuGa", "space_group": "P4/mmm", "property": "altermagnetism and spin splitting", "method": {"name": "r²SCAN", "program": "dft", "known_error": "Its classing of a given order agreed with a second analysis for all 137 antiferromagnets in our tests, so it is as sure as the calculated order and structure."}, "notes": ["In the calculated order, spins are opposed in all of the V–V pairs at 2.56 Å and in none at 3.62 Å. The real crystal's pattern can be another.", "The remaining notes are on the crystal's structure and ground state.", "r²SCAN can give a metal moments that are too large, or that the real one lacks, and can choose the wrong order."], "values": {"is_altermagnet": false, "largest_spin_moment_within_a_sphere_μB": 1.42, "best_other_order_less_best_altermagnet_meV_per_magnetic_atom": -45}, "structure": {"cell": {"a": 3.619, "c": 4.074}, "sites": [["V", "2e", 0, 0.5, 0.5], ["Cu", "1a", 0, 0, 0], ["Ga", "1c", 0.5, 0.5, 0]], "relaxed_in": "r²SCAN", "starting_structure": "a calculated one from the Alexandria database"}, "ground_state": {"method": "r²SCAN", "program": "dft", "energy_above_hull_meV_per_atom": 0, "magnetic_order": "antiferromagnetic"}, "notes_on_the_results": {"notes": ["It isn't an altermagnet, since a translation takes one spin's atoms to the other's, which makes the two spins' bands the same at every k-point. Of the orders that were searched, the best altermagnet lies 45 meV per V higher. That compares the best order of each sort on the structure and k-points of the search's rougher runs, and so leaves out what each gains by relaxing."]}}